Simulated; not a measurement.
{"formula": "SiAsTe3", "space_group": "R-3", "property": "point defect", "of": {"defect": "Si vacancy"}, "method": {"name": "r²SCAN+rVV10 supercell at one k-point, searched from several starting structures in PBEsol, corrected for its size, and set against HSE06's band edges", "program": "VASP 6.6.1, with our DFT code for the band edges and the permittivity, and pydefect 0.10.1 for the correction", "known_error": "This sort of defect wasn't checked systematically, but donors' levels deeper than 0.1 eV were 0.4 eV from measured ones on average, and anion vacancies' 0.6 eV; formation energies were 0.5 eV off for Schottky and Frenkel pairs, nearly all in halides, and a like calculation of neutral oxygen vacancies was 0.8 eV off."}, "notes": ["Charges from +2 to −4 were calculated, in a supercell of 50 atoms whose images lie 10.7 Å apart. There, at one mean-value k-point, away from Γ, VASP relaxed 16 defect structures with PBEsol, and then, with r²SCAN+rVV10, the best at each charge that the defect held. A relaxation stops, often at its first step in the second functional, once it is predicted to gain under 4 meV more in the first or 8 meV in the second, and that gain is counted. One that runs out of steps may have up to 50 meV left. The size correction (after Kumagai and Oba) uses a static permittivity of 12 to 66 by axis.", "Two or more of the vacancy's holes can bond the anions around it in many ways, and the search began from few of those. In our tests on cations' vacancies a wider one lowered some states by over 1 eV, and changed the stable charges of 25 of 38, mostly by adding a positive one low in the gap. So at the charges that hold that many holes the energy may be too high, and a stable charge or a level may be missing or wrong. Whether a charge more positive than −3 is stable isn't known, since that turns on an energy that this method can't give.", "Only the nearest neighbours are listed, so longer bonds may be left out.", "The remaining notes are on the crystal's structure and ground state.", "Without spin–orbit coupling, a narrow gap in r²SCAN+rVV10 of a compound of Sb, Te, Hg or Tl can be too wide as well as too narrow.", "With spin–orbit coupling a gap in r²SCAN+rVV10 is usually too narrow, so it needn't be nearer the real one than the gap without."], "values": {"host_band_gap_eV": 1.03, "stable_charges": null, "transition_levels": [{"charges": "-3/-4", "above_valence_band_eV": null, "below_conduction_band_eV": null}], "formation_energy_with_fermi_level_at_valence_band_top_eV": {"-3": null, "-4": 2.24}, "formation_energy_with_fermi_level_in_mid_gap_eV": null, "growth_for_these_energies": {"favours_the_defect": "most", "chemical_potentials_from_elements_at_0_K_eV": {"Si": -0.25}, "in_equilibrium_with": ["elemental Te", "solid SiTe₂ (structure by analogy)"]}}, "structure": {"cell": {"a": 6.964, "c": 21.235}, "sites": [["Si", "6c", 0, 0, 0.0537], ["As", "6c", 0, 0, 0.3317], ["Te", "18f", 0.0026, 0.3488, 0.9127]], "relaxed_in": "r²SCAN+rVV10", "starting_structure": "a guess, made by putting other elements into another crystal's structure, and relaxing or resizing it with learned potentials"}, "ground_state": {"method": "r²SCAN+rVV10", "program": "our DFT code", "energy_above_hull_meV_per_atom": 2, "magnetic_order": "none"}, "notes_on_the_results": {"notes": ["Aligned by the mean electrostatic potential, HSE06's valence-band top lies 0.15 eV below r²SCAN+rVV10's, and its conduction-band bottom 0.11 eV above r²SCAN+rVV10's, whose gap is 0.77 eV with the supercell's settings. These values leave out spin–orbit coupling, which narrows the ground state's gap by 0.11 eV. Unless it is said below, a deep level stays put while those edges move, so its depth changes by that edge's shift.", "The level (−3/−4) isn't settled: at a charge of −3, its hole might trap itself in so polar a crystal, and no distortion that would trap it was calculated. Whatever that state's energy, the charges −2 and −4 cross 0.74 eV above the valence-band top and 0.28 eV below the conduction-band bottom. It isn't known whether the defect can turn positive.", "At a charge of −2, one Si atom nearby moves 1.1 Å, to lie between two empty sites, and then has 6 Te at 2.74 Å. At a charge of −4, one Si atom nearby moves 1.1 Å, to lie between two empty sites, and then has 6 Te at 2.83 Å.", "These energies put the crystal 2 meV per atom above its competing phases of other formulas, which is within the functional's error, so it is taken as level with them, which narrows the chemical potentials' range or fixes them.", "These further numbers aren't settled. A state at a charge of −3 isn't counted, since a carrier might trap itself more deeply. If it is counted, then by r²SCAN+rVV10's own states, at −2, −3 and −4, (−2/−3) lies 0.33 eV below the conduction-band bottom, and (−3/−4) lies 0.24 eV below the conduction-band bottom. With a calculated band mass of 0.49 free-electron masses, a hydrogen-like model would bind the hole at a charge of −1 by roughly 0.019 eV.", "These numbers aren't settled, and are only for information. The charges that came out stable are 0, −1, −2 and −4. With the Fermi level at the valence-band top, the formation energy came out at 0.73 eV or less at a charge of 0, 0.73 eV or less at −1, 0.75 eV at −2 and 2.16 eV or less at −3. A bound isn't a run's energy, but that of the next charge with a weakly bound carrier added. Counted from the valence-band top, the runs put the level (−2/−4) at 0.74 eV. In mid-gap the formation energy came out at −0.27 eV.", "With the Fermi level less than 0.47 eV below the conduction-band bottom its energy is below zero, so it would form until it had pushed the Fermi level back."]}, "run_times": {"this_property": ["Our DFT code, r²SCAN single point, 2 runs (10 atoms): 8 s (50 k-points) and 16 s (162 k-points) on 4 vCPUs (AMD EPYC).", "Our DFT code, r²SCAN single point with band energies, 2 runs (10 atoms, 98 k-points): 9 s (bands at 89 k-points) and 10 s (bands at 67 k-points) on 16 vCPUs (AMD EPYC).", "Our DFT code, r²SCAN single point with band energies, 3 runs (10 atoms): from 6 s (81 k-points, bands at 4 k-points) to 18 s (98 k-points, bands at 45 k-points) on 4 vCPUs (AMD EPYC), summing to 37 s.", "Our DFT code, HSE06 single point with band energies (10 atoms, 4×4×4 k-mesh, bands at 2 k-points): 3.4 min on 16 vCPUs (Intel Xeon).", "Our DFT code, r²SCAN DFPT Γ-point phonons, permittivity and Born charges with their ground state (10 atoms, 98 k-points, further k-points of its own for the field's response): 1.9 min on 16 vCPUs (AMD EPYC).", "pydefect, finite-size charge corrections, 16 runs: 2 to 4 s each on 4 vCPUs (AMD EPYC), summing to 49 s.", "Its runs, timed or not, include those on the perfect crystal, and any on an element, but not those behind its hull of competing phases."]}}